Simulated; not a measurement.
{"material": "Bi(0001) on SiC(10−10) (4H structure)", "family": "metal films on covalent crystals", "design": {"metal": "Bi(0001)", "substrate": "4H-SiC(10-10)"}, "interface": "Bi(0001) on SiC(10−10) (4H structure)", "metal_structure": "α-arsenic", "model": "A clean film on a clean face, at 0 K. It is strained to a common cell with at least six of its atoms to a layer, and never to a smaller one or a multiple of that, even where the two lattices match, so it usually meets the face at many different sites. The work of adhesion is the work to part them, or twice the metal's surface energy if that is less. The contact angle follows from it by the Young–Dupré equation.", "method": "r²SCAN+rVV10 with PAW at 450 eV, in the DFT code. The learned potential PET-MAD searched for the face's reconstruction and the film's placing, and DFT relaxed the lowest that it found, with the ceramic's lower half held and the film's outer layers rigid. There is no dipole correction. Each material's crystal and surface energy, and an insulator's band edges, were calculated once beforehand, and aren't among this design's timed runs.", "check_against_measurements": {"summary": "This method failed its check. The work of adhesion was compared with published wetting, mostly read at second hand. Nearly all is of liquid drops, whose works were divided by 0.78, the median ratio of the liquids' measured tensions to the calculated surface energies. On 27 pairs, changes were 0.65 J/m² off, where 0.45 was allowed and predicting none gives 0.61, and the values were 0.7 J/m² too high on average, perhaps because the measured faces were oxidised. Changes of metal on one crystal were 0.44 off, against 0.70, and changes of crystal 0.92, against 0.36. The angle was not scored, and the height and the barrier are unchecked. Only six of the listed crystals were compared, and no film of Sb, Bi or a compound.", "properties": {}}, "warnings": ["There is no spin–orbit coupling, which weakens the bonds of metallic bismuth, and lowers the conduction edge of a compound of lead or bismuth."], "caution": "Some of these results are doubtful; see the notes after them.", "work_of_adhesion_J_per_m2": 0.62, "work_to_part_J_per_m2": 1.34, "work_to_part_before_sides_relax_J_per_m2": 2.87, "work_to_part_by_PET_MAD_J_per_m2": 1.23, "given_back_as_sides_relax_J_per_m2": {"film": 1.12, "ceramic": 0.41}, "contact_angle_degrees": 0, "metal_surface_energy_J_per_m2": 0.31, "ceramic_surface_energy_mean_of_both_faces_J_per_m2": 3.38, "first_layer_above_highest_ceramic_atom_angstrom": 1.72, "first_layer_to_nearest_ceramic_atom": {"Bi–Si": {"least_angstrom": 2.64, "mean_angstrom": 2.99, "film_atoms": 7, "film_atoms_near_the_least": 4, "near_means_within_angstrom": 0.35}, "Bi–C": {"least_angstrom": 2.35, "mean_angstrom": 2.39, "film_atoms": 7, "film_atoms_near_the_least": 7, "near_means_within_angstrom": 0.35}}, "in_the_top_angstrom_of_a_cell_of_the_bare_face": "3 C and 3 Si", "area_angstrom2": 123.8, "film_principal_strains": [0.0283, -0.0281], "angle_as_laid_between_film_shortest_in_plane_bond_and_face_shortest_repeat_degrees": 18.1, "k_mesh": [3, 3, 1], "electron_barrier_with_HSE06_edges_eV": 1.41, "ceramic_HSE06_gap_on_its_mesh_eV": 3.14, "barrier_range_over_the_middle_atoms_eV": 0.77, "barrier_definition": "The bulk's HSE06 conduction edge, lined up on the electrostatic potential at the slab's middle atoms, less the slab's r²SCAN+rVV10 Fermi level. The range is the span of those atoms' line-ups. That span is between single sites of a thin, relaxed slab, and isn't the mean's error. In 173 test designs the innermost atoms alone moved the mean by at most about 0.25 eV.", "bulk_HSE06_and_r2SCAN_edges_seconds_on_16_CPUs": 20, "crystals": ["SiC is indexed in P63mc, with a = 3.075 Å, c = 10.067 Å, as DFT relaxed it. It started from the Materials Project's entry mp-11714, which PET-MAD relaxed first.", "Bi is indexed in R-3m, with a = 4.521 Å, c = 12.034 Å, as DFT relaxed it. It started from the Crystallography Open Database's entry 9009658, which PET-MAD relaxed first."], "structure_relaxed_by_PET_MAD": {"cell_angstrom": [[6.149, 10.067, 0.0], [-6.149, 10.067, 0.0], [0.0, 0.0, 33.26]], "elements": ["Si", "Si", "Si", "Si", "C", "C", "C", "C", "Si", "Si", "Si", "Si", "Si", "Si", "Si", "Si", "C", "C", "C", "C", "C", "C", "C", "C", "Si", "Si", "Si", "Si", "C", "C", "C", "C", "Si", "Si", "Si", "Si", "C", "C", "C", "C", "Si", "Si", "Si", "Si", "Si", "Si", "Si", "Si", "C", "C", "C", "C", "C", "C", "C", "C", "Si", "Si", "Si", "Si", "C", "C", "C", "C", "Si", "Si", "Si", "Si", "C", "C", "C", "C", "Si", "Si", "Si", "Si", "Si", "Si", "Si", "Si", "C", "C", "C", "C", "C", "C", "C", "C", "Si", "Si", "Si", "Si", "C", "C", "C", "C", "Si", "Si", "Si", "Si", "C", "C", "C", "C", "Si", "Si", "Si", "Si", "Si", "Si", "Si", "Si", "C", "C", "C", "C", "C", "C", "C", "C", "Si", "Si", "Si", "Si", "C", "C", "C", "C", "Bi", "Bi", "Bi", "Bi", "Bi", "Bi", "Bi", "Bi", "Bi", "Bi", "Bi", "Bi", "Bi", "Bi", "Bi", "Bi", "Bi", "Bi", "Bi", "Bi", "Bi", "Bi", "Bi", "Bi", "Bi", "Bi", "Bi", "Bi", "Bi", "Bi", "Bi", "Bi", "Bi", "Bi", "Bi", "Bi", "Bi", "Bi", "Bi", "Bi", "Bi", "Bi"], "positions_angstrom": [[4.612, 7.661, 5.551], [1.537, 7.661, 5.551], [-4.612, 7.661, 5.551], [-1.537, 7.661, 5.551], [4.612, 9.376, 5.5], [1.537, 9.376, 5.5], [-4.612, 9.376, 5.5], [-1.537, 9.376, 5.5], [-3.075, 10.15, 6.136], [-0.0, 0.084, 6.136], [-0.0, 10.15, 6.136], [3.075, 10.15, 6.136], [-3.074, 15.031, 6.415], [0.0, 4.964, 6.415], [0.0, 15.031, 6.415], [3.075, 15.031, 6.415], [-3.074, 11.982, 6.32], [0.0, 1.916, 6.32], [0.0, 11.982, 6.32], [3.075, 11.982, 6.32], [3.075, 6.797, 6.117], [0.0, 6.797, 6.117], [0.0, 16.863, 6.117], [-3.075, 6.797, 6.117], [-1.537, 12.534, 7.105], [-4.612, 12.534, 7.105], [1.538, 12.534, 7.105], [4.612, 12.534, 7.105], [-1.537, 14.439, 7.177], [1.538, 4.372, 7.177], [1.538, 14.439, 7.177], [-1.537, 4.372, 7.177], [3.075, 7.592, 8.034], [-0.0, 7.592, 8.034], [0.0, 17.659, 8.034], [-3.075, 7.592, 8.034], [3.075, 9.459, 8.021], [0.0, 9.459, 8.021], [0.0, 19.526, 8.021], [-3.075, 9.459, 8.021], [-1.537, 10.079, 8.9], [-4.612, 10.079, 8.9], [1.537, 10.079, 8.9], [4.612, 10.079, 8.9], [-1.537, 15.11, 8.969], [1.537, 5.043, 8.969], [1.537, 15.11, 8.969], [-1.537, 5.043, 8.969], [-1.537, 11.961, 8.959], [-4.612, 11.961, 8.959], [1.537, 11.961, 8.959], [4.612, 11.961, 8.959], [-1.537, 16.989, 8.884], [1.537, 6.922, 8.884], [1.537, 16.989, 8.884], [-1.537, 6.922, 8.884], [-3.075, 12.584, 9.816], [0.0, 2.517, 9.816], [0.0, 12.584, 9.816], [3.075, 12.584, 9.816], [-3.075, 14.477, 9.816], [-0.0, 4.41, 9.816], [0.0, 14.477, 9.816], [3.075, 14.477, 9.816], [4.617, 7.568, 10.701], [1.536, 7.568, 10.697], [-4.613, 7.567, 10.692], [-1.533, 7.564, 10.692], [4.614, 9.452, 10.696], [1.533, 9.452, 10.694], [-4.615, 9.451, 10.689], [-1.535, 9.451, 10.689], [-3.074, 10.084, 11.542], [0.002, 0.011, 11.572], [-0.004, 10.082, 11.566], [3.071, 10.08, 11.562], [3.076, 5.04, 11.617], [-0.005, 5.04, 11.621], [0.005, 15.104, 11.625], [-3.073, 5.034, 11.618], [-3.07, 11.969, 11.611], [0.001, 1.899, 11.618], [0.002, 11.969, 11.624], [3.069, 11.965, 11.616], [3.076, 6.922, 11.57], [0.006, 6.926, 11.568], [0.006, 16.991, 11.586], [-3.078, 6.917, 11.54], [-1.537, 12.599, 12.496], [1.544, 2.532, 12.486], [1.54, 12.594, 12.514], [-1.546, 2.528, 12.489], [-1.536, 14.491, 12.524], [1.542, 4.428, 12.519], [1.54, 14.49, 12.535], [-1.54, 4.411, 12.512], [0.017, 17.618, 13.395], [3.071, 7.55, 13.362], [-3.04, 7.525, 13.334], [-0.039, 7.543, 13.39], [0.007, 19.509, 13.358], [3.066, 9.442, 13.332], [-3.076, 9.436, 13.302], [-0.012, 9.446, 13.354], [-1.564, 10.049, 14.174], [-4.593, 10.034, 14.217], [1.532, 10.03, 14.238], [4.6, 10.03, 14.215], [-1.532, 15.147, 14.336], [1.539, 5.088, 14.335], [1.549, 15.15, 14.353], [-1.542, 5.115, 14.336], [-1.55, 11.927, 14.3], [-4.597, 11.911, 14.289], [1.546, 11.916, 14.324], [4.596, 11.902, 14.302], [-1.539, 17.013, 14.232], [1.528, 6.958, 14.239], [1.568, 17.019, 14.243], [-1.549, 6.926, 14.174], [-3.08, 12.602, 15.172], [-0.001, 2.549, 14.994], [-0.002, 12.57, 15.167], [3.081, 12.592, 15.191], [-3.074, 14.485, 15.155], [0.001, 4.37, 15.081], [0.0, 14.454, 15.16], [3.089, 14.47, 15.159], [-1.607, 18.3, 16.286], [-0.015, 23.731, 17.446], [-2.987, 25.205, 17.459], [1.45, 28.316, 16.275], [-3.881, 28.367, 16.211], [-0.035, 31.902, 17.769], [3.012, 25.212, 17.412], [-5.214, 28.033, 19.086], [2.884, 22.164, 17.808], [-0.782, 27.058, 19.124], [4.527, 29.497, 19.597], [-2.406, 29.457, 19.519], [-2.951, 22.076, 17.867], [-0.038, 34.956, 17.493], [-2.342, 17.148, 22.136], [-1.463, 21.462, 22.136], [-4.977, 24.338, 22.136], [-0.585, 25.776, 22.136], [-4.098, 28.652, 22.136], [0.294, 30.091, 22.136], [-3.22, 32.967, 22.136], [-3.22, 19.545, 23.749], [-2.342, 23.859, 23.749], [-5.856, 26.735, 23.749], [-1.463, 28.173, 23.749], [-4.977, 31.049, 23.749], [-0.585, 32.487, 23.749], [2.051, 25.297, 23.749], [-6.734, 29.132, 26.147], [0.294, 23.38, 26.147], [-3.22, 26.256, 26.147], [1.172, 27.694, 26.147], [-2.342, 30.57, 26.147], [-4.098, 21.942, 26.147], [-1.463, 34.884, 26.147], [-2.342, 17.148, 27.76], [-1.463, 21.462, 27.76], [-4.977, 24.338, 27.76], [-0.585, 25.776, 27.76], [-4.098, 28.652, 27.76], [0.294, 30.091, 27.76], [-3.22, 32.967, 27.76]]}, "structure_relaxed_by_DFT": {"cell_angstrom": [[6.149, 10.067, 0.0], [-6.149, 10.067, 0.0], [0.0, 0.0, 33.26]], "elements": ["Si", "Si", "Si", "Si", "C", "C", "C", "C", "Si", "Si", "Si", "Si", "Si", "Si", "Si", "Si", "C", "C", "C", "C", "C", "C", "C", "C", "Si", "Si", "Si", "Si", "C", "C", "C", "C", "Si", "Si", "Si", "Si", "C", "C", "C", "C", "Si", "Si", "Si", "Si", "Si", "Si", "Si", "Si", "C", "C", "C", "C", "C", "C", "C", "C", "Si", "Si", "Si", "Si", "C", "C", "C", "C", "Si", "Si", "Si", "Si", "C", "C", "C", "C", "Si", "Si", "Si", "Si", "Si", "Si", "Si", "Si", "C", "C", "C", "C", "C", "C", "C", "C", "Si", "Si", "Si", "Si", "C", "C", "C", "C", "Si", "Si", "Si", "Si", "C", "C", "C", "C", "Si", "Si", "Si", "Si", "Si", "Si", "Si", "Si", "C", "C", "C", "C", "C", "C", "C", "C", "Si", "Si", "Si", "Si", "C", "C", "C", "C", "Bi", "Bi", "Bi", "Bi", "Bi", "Bi", "Bi", "Bi", "Bi", "Bi", "Bi", "Bi", "Bi", "Bi", "Bi", "Bi", "Bi", "Bi", "Bi", "Bi", "Bi", "Bi", "Bi", "Bi", "Bi", "Bi", "Bi", "Bi", "Bi", "Bi", "Bi", "Bi", "Bi", "Bi", "Bi", "Bi", "Bi", "Bi", "Bi", "Bi", "Bi", "Bi"], "positions_angstrom": [[4.612, 7.661, 5.551], [1.537, 7.661, 5.551], [-4.612, 7.661, 5.551], [-1.537, 7.661, 5.551], [4.612, 9.376, 5.5], [1.537, 9.376, 5.5], [-4.612, 9.376, 5.5], [-1.537, 9.376, 5.5], [-3.075, 10.15, 6.136], [-0.0, 0.084, 6.136], [-0.0, 10.15, 6.136], [3.075, 10.15, 6.136], [-3.074, 15.031, 6.415], [0.0, 4.964, 6.415], [0.0, 15.031, 6.415], [3.075, 15.031, 6.415], [-3.074, 11.982, 6.32], [0.0, 1.916, 6.32], [0.0, 11.982, 6.32], [3.075, 11.982, 6.32], [3.075, 6.797, 6.117], [0.0, 6.797, 6.117], [0.0, 16.863, 6.117], [-3.075, 6.797, 6.117], [-1.537, 12.534, 7.105], [-4.612, 12.534, 7.105], [1.538, 12.534, 7.105], [4.612, 12.534, 7.105], [-1.537, 14.439, 7.177], [1.538, 4.372, 7.177], [1.538, 14.439, 7.177], [-1.537, 4.372, 7.177], [3.075, 7.592, 8.034], [0.0, 7.592, 8.034], [0.0, 17.659, 8.034], [-3.075, 7.592, 8.034], [3.075, 9.459, 8.021], [0.0, 9.459, 8.021], [0.0, 19.526, 8.021], [-3.075, 9.459, 8.021], [-1.537, 10.079, 8.9], [-4.612, 10.079, 8.9], [1.537, 10.079, 8.9], [4.612, 10.079, 8.9], [-1.537, 15.11, 8.969], [1.537, 5.043, 8.969], [1.537, 15.11, 8.969], [-1.537, 5.043, 8.969], [-1.537, 11.961, 8.959], [-4.612, 11.961, 8.959], [1.537, 11.961, 8.959], [4.612, 11.961, 8.959], [-1.537, 16.989, 8.884], [1.537, 6.922, 8.884], [1.537, 16.989, 8.884], [-1.537, 6.922, 8.884], [-3.075, 12.584, 9.816], [0.0, 2.517, 9.816], [0.0, 12.584, 9.816], [3.075, 12.584, 9.816], [-3.075, 14.477, 9.816], [0.0, 4.41, 9.816], [0.0, 14.477, 9.816], [3.075, 14.477, 9.816], [4.615, 7.567, 10.691], [1.533, 7.562, 10.69], [-4.61, 7.561, 10.688], [-1.534, 7.559, 10.689], [4.613, 9.45, 10.69], [1.538, 9.447, 10.689], [-4.617, 9.446, 10.687], [-1.536, 9.448, 10.684], [-3.079, 10.081, 11.532], [-0.001, 0.013, 11.567], [0.004, 10.083, 11.545], [3.074, 10.081, 11.562], [3.074, 5.039, 11.613], [-0.005, 5.038, 11.62], [0.008, 15.103, 11.62], [-3.069, 5.034, 11.619], [-3.073, 11.965, 11.61], [-0.001, 1.898, 11.614], [0.001, 11.967, 11.621], [3.068, 11.964, 11.612], [3.074, 6.92, 11.552], [0.004, 6.925, 11.561], [0.004, 16.988, 11.563], [-3.077, 6.918, 11.542], [-1.539, 12.604, 12.487], [1.538, 2.528, 12.488], [1.543, 12.593, 12.516], [-1.547, 2.524, 12.492], [-1.536, 14.487, 12.515], [1.542, 4.423, 12.511], [1.541, 14.488, 12.525], [-1.537, 4.408, 12.514], [0.014, 17.615, 13.362], [3.07, 7.547, 13.34], [-3.033, 7.514, 13.345], [-0.043, 7.532, 13.382], [0.003, 19.51, 13.339], [3.067, 9.442, 13.323], [-3.076, 9.432, 13.312], [-0.001, 9.444, 13.339], [-1.545, 10.121, 13.997], [-4.609, 10.045, 14.209], [1.542, 10.051, 14.229], [4.602, 10.035, 14.208], [-1.53, 15.145, 14.323], [1.542, 5.089, 14.323], [1.549, 15.15, 14.341], [-1.534, 5.12, 14.333], [-1.551, 11.927, 14.327], [-4.599, 11.913, 14.284], [1.546, 11.93, 14.321], [4.59, 11.907, 14.299], [-1.539, 17.003, 14.188], [1.531, 6.954, 14.212], [1.555, 17.016, 14.212], [-1.543, 6.941, 14.202], [-3.1, 12.608, 15.189], [-0.006, 2.54, 15.022], [0.008, 12.577, 15.19], [3.082, 12.602, 15.198], [-3.071, 14.491, 15.146], [0.012, 4.372, 15.083], [0.002, 14.46, 15.152], [3.092, 14.487, 15.166], [-1.583, 18.254, 16.225], [-0.007, 23.751, 17.432], [-3.015, 25.274, 17.428], [1.49, 28.321, 16.231], [-4.029, 28.369, 16.196], [-0.035, 31.913, 17.8], [3.013, 25.216, 17.402], [-5.45, 28.105, 18.871], [2.789, 22.202, 17.832], [-0.556, 27.108, 18.703], [4.198, 29.467, 19.358], [-2.286, 29.41, 19.151], [-3.069, 22.143, 17.879], [-0.047, 35.018, 17.481], [-2.402, 17.212, 21.722], [-1.523, 21.527, 21.722], [-5.037, 24.403, 21.722], [-0.645, 25.841, 21.722], [-4.158, 28.717, 21.722], [0.234, 30.155, 21.722], [-3.28, 33.032, 21.722], [-3.28, 19.609, 23.335], [-2.402, 23.924, 23.335], [-5.916, 26.8, 23.335], [-1.523, 28.238, 23.335], [-5.037, 31.114, 23.335], [-0.645, 32.552, 23.335], [1.991, 25.362, 23.335], [-6.794, 29.197, 25.733], [0.234, 23.444, 25.733], [-3.28, 26.32, 25.733], [1.112, 27.758, 25.733], [-2.402, 30.635, 25.733], [-4.158, 22.006, 25.733], [-1.523, 34.949, 25.733], [-2.402, 17.212, 27.346], [-1.523, 21.527, 27.346], [-5.037, 24.403, 27.346], [-0.645, 25.841, 27.346], [-4.158, 28.717, 27.346], [0.234, 30.155, 27.346], [-3.28, 33.032, 27.346]]}, "work_of_adhesion_is_capped": "The calculated work to part is larger than the metal's own work of cohesion, so the work of adhesion is the latter. The work to part is the interface's, and a margin of under about 0.1 J/m² doesn't settle which would break first.", "notes_on_the_results": {"warnings": ["The first layer's atoms have moved sideways against one another by 1.3 Å in rms, so that layer has turned or rearranged under the rest of the film, and the results are for that structure. In PET-MAD this placing takes 1.23 J/m² to part, against a median of 1.04 for all 16.", "Relaxed from where they part, the two sides would give 1.51 J/m². The work to part is less, since a side lies lower when it's relaxed as it was first made.", "In every placing that PET-MAD tried, some atom left its layer, so this interface is not abrupt."]}, "run_times": ["search of a film's placings with PET-MAD (170 atoms): 267 s on 16 vCPUs (AMD EPYC).", "r²SCAN+rVV10 relaxation of a slab, 7 runs (42 to 170 atoms): 64 to 1,326 s each on 16 vCPUs (AMD EPYC, Intel Xeon).", "r²SCAN+rVV10 levels of a slab (170 atoms): 167 s on 16 vCPUs (AMD EPYC)."]}